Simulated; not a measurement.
{"series": "The residual resistivity of amorphous Ru–Al–N with about 40 at.% N", "what_changes": "the share of Al, in place of Ru", "about": "These values are gathered from the members' own records, and the series may have further members that aren't given here. A pair of members is compared in the methods that have both. The methods disagree on it if two put it in opposite orders, each by more than any stated margin, and it's otherwise too close to tell if one is within that margin. Signs are counted likewise. A percentage is null where the mean size is within the margin. Agreement between methods doesn't show that they're right.", "quantities": [{"quantity": "the residual resistivity, in µΩ·cm", "methods_and_checks": ["The Kubo–Greenwood formula on plane-wave DFT in VASP, with our own extrapolation from an added scattering rate η to none, in three glasses of about 140 atoms that a learned potential quenched, with their atoms at rest after relaxations by a learned potential and then PBEsol. The cells' scatter leaves a value unsure by several per cent or more, in all the methods alike, so close members' order is unsure. We haven't tested the size of the glass's cell, or the speed of its quench. This method missed its lab check on glasses. r²SCAN (or PBEsol, for one with moments) was off by a factor of 1.5 on average, where our limit for passing is 1.35, against the measured resistivities of 14 amorphous alloys of transition metals with Si, Al or N. It was too low for 12 of them, and sevenfold too low for the richest in Si. It also put two of Ti with Si in the wrong order, among three pairs that differ only in composition. All were of two elements, only one had N, and none had Cu, Ru, Rh, Ir, B, C, O or two transition metals."], "members": [{"member": "12.1 at.% Al", "note": "Up to 4 of a cell's light atoms ended within 1.6 Å of another, and so are bonded to each other. A relaxation stopped early, with forces of up to 0.66 eV/Å and pressures of up to 0.1 GPa.", "r²SCAN": 235.0, "PBEsol": 222.0, "LDA": 221.0}, {"member": "24.3 at.% Al", "note": "Above about 300 µΩ·cm, localisation and the functionals' too small gaps matter, so the true value may be far higher. Up to 2 of a cell's light atoms ended within 1.6 Å of another, and so are bonded to each other. Its elements have begun to part, on the scale of the whole cell, so the value may depend on the cell's size.", "r²SCAN": 367.0, "PBEsol": 342.0, "LDA": 341.0}], "agreement": {"margin": 10.0, "all methods": {"on_each_member's_sign": {"agree": 2, "disagree": 0}, "on_each_pair's_order": {"agree": 1, "disagree": 0}}, "PBEsol against r²SCAN": {"on_each_member's_sign": {"agree": 2, "disagree": 0}, "on_each_pair's_order": {"agree": 1, "disagree": 0}, "mean_difference": -19.0, "mean_absolute_difference_as_percent_of_the_mean_size": 6.3, "mean_absolute_difference_in_changes_between_members_as_percent_of_their_mean_size": 9.1}, "LDA against r²SCAN": {"on_each_member's_sign": {"agree": 2, "disagree": 0}, "on_each_pair's_order": {"agree": 1, "disagree": 0}, "mean_difference": -20.0, "mean_absolute_difference_as_percent_of_the_mean_size": 6.6, "mean_absolute_difference_in_changes_between_members_as_percent_of_their_mean_size": 9.1}}}]}